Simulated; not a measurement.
{"formula": "MnCrS4", "space_group": "P2/m", "property": "relaxed structure and formation energy", "method": {"name": "r²SCAN+rVV10", "program": "dft", "known_error": "On layered crystals in our tests, it missed measured formation enthalpies by 0.08 eV per atom and volumes by 1.9% on average. Its competing phases and elements may have used any of our builds. Put on one zero, their energies agreed within 0.13 meV per atom in nine of ten, but about one magnetic run in fifty ended in another state."}, "notes": ["A learned potential took the relaxation's first steps, and DFT finished it. No distortion of lower symmetry was looked for, except any that an order of spins or orbitals brings, so the crystal may be unstable against one.", "The hull is built from a list of measured and predicted phases of these elements, in the same method. Most of those were relaxed by a learned potential and then loosely by DFT, which in a few left the potential's cell as it was.", "In our tests the cohesive energies of 22 transition metals missed by 0.4 eV per atom on average, and a compound carries its elements' errors in proportion.", "The states at the Fermi level are averaged over about 0.1 eV.", "A label such as S1 counts that element's sites, in the structure's order.", "Our list of phases has no other structure of this formula, so none was compared.", "Without a U, r²SCAN+rVV10 can turn an insulating sulfide or selenide with moments into a metal, as r²SCAN did GaV₄S₈ in our tests, though most such metals had no gap in HSE06 either.", "r²SCAN+rVV10 can give a metal moments that are too large, or that the real one lacks, and can choose the wrong order."], "values": {"formation_energy_eV_per_atom": -0.778, "energy_above_hull_meV_per_atom": 71, "cohesive_energy_eV_per_atom": 4.03, "band_gap_eV": 0.0, "states_at_fermi_level_per_eV_per_atom": 0.35, "unenhanced_sommerfeld_coefficient_mJ_per_K2_per_mol_of_atoms": 0.83, "density_g_per_cm3": 3.58, "volume_Å3_per_atom": 18.16, "magnetic_order": "ferromagnetic", "kind_of_order_is_decided_in_this_method": true, "net_moment_μB_per_formula_unit": 5.08, "dimensions_of_bonding": 2, "is_polar": false, "nearest_neighbours_Å": {"Mn–S": 2.34, "Cr–S": 2.36}, "neighbours": {"Mn": "6 S at 2.34 Å [MnS₆ octahedron]", "Cr": "6 S at 2.36 Å [CrS₆ octahedron]", "S1": "1 Mn at 2.34 Å and 2 Cr at 2.36 Å", "S2": "2 Mn at 2.34 Å and 1 Cr at 2.36 Å"}, "shortest_distances_of_other_pairs_Å": {"Mn–Mn": 3.34, "Cr–Cr": 3.34, "Mn–Cr": 3.34}, "lowest_mixture_of_other_formulas": [{"formula": "MnCr2S4", "space_group": "Fd-3m", "share_of_atoms": 0.583, "formation_energy_eV_per_atom": -1.112, "structure_is_from": "the Materials Project"}, {"formula": "MnS2", "space_group": "P-3m1", "share_of_atoms": 0.25, "formation_energy_eV_per_atom": -0.8, "structure_is_by_analogy": true}, {"formula": "S", "share_of_atoms": 0.167}], "energy_above_that_mixture_meV_per_atom": 71}, "structure": {"cell": {"a": 5.788, "b": 3.341, "c": 5.942, "beta": 108.53}, "sites": [["Mn", "1a", 0, 0, 0], ["Cr", "1e", 0.5, 0.5, 0], ["S", "2m", 0.2527, 0, 0.7619], ["S", "2n", 0.2402, 0.5, 0.2363]], "relaxed_in": "r²SCAN+rVV10", "before_relaxation": {"source": "a calculated one from the Alexandria database", "space_group": "P2/m", "cell": {"a": 5.744, "b": 3.329, "c": 6.542, "beta": 106.71}, "sites": [["Mn", "1a", 0, 0, 0], ["Cr", "1e", 0.5, 0.5, 0], ["S", "2m", 0.2606, 0, 0.7836], ["S", "2n", 0.2336, 0.5, 0.2155]]}}, "notes_on_the_results": {"notes": ["Through its 6 S, Mn shares edges with 2 Mn and 4 Cr. Through its 6 S, Cr shares edges with 4 Mn and 2 Cr.", "The strongest bonds, judged by their lengths, form layers, and the shortest contact between those is S–S at 3.52 Å.", "The formation energy is relative to antiferromagnetic δ-Mn (lower in r²SCAN+rVV10 than its usual form), antiferromagnetic bcc Cr and orthorhombic S₈."]}, "run_times": {"relaxation_and_ground_state": ["The learned potential PET-OMat, first guess at the structure, which DFT may not use (6 atoms): 11 s on 4 vCPUs (AMD EPYC).", "r²SCAN+rVV10 single point (6 atoms, 80 k-points, spin-polarised): 8 s on 4 vCPUs (AMD EPYC).", "r²SCAN+rVV10 single point, 25 runs (spin-polarised, light settings): from 7 s (6 atoms, 384 k-points) to 17 s (24 atoms, 112 k-points) on 16 vCPUs (AMD EPYC), summing to 3.9 min.", "r²SCAN+rVV10 relaxation, 8 runs (spin-polarised): from 17 s (6 atoms, 336 k-points, 6 steps) to 59 s (24 atoms, 224 k-points, 5 steps) on 16 vCPUs (AMD EPYC), summing to 4.4 min.", "r²SCAN+rVV10 single point with band energies, 2 runs (6 atoms, 896 k-points, spin-polarised): 15 s (bands at 5 k-points) and 18 s (bands at 514 k-points) on 16 vCPUs (AMD EPYC).", "Together these used 2.4 vCPU-hours."]}}